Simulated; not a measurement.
{"formula": "Zr2TiAg", "space_group": "P4/mmm", "property": "optical response and colour of a metal", "method": {"name": "r²SCAN", "program": "dft", "known_error": "In our tests on 21 metals, its reflectance near 633 nm missed the measured one by 4 percentage points in the median, but by 19 to 28 in copper, TiN and AuAl₂, and in an earlier test by 38 in VN."}, "notes": ["The spectrum is that of independent particles, without local fields or spin–orbit coupling. The free electrons' damping isn't calculated, but taken as 0.1 eV. The transitions between bands are smeared by 0.1 eV, and their lifetimes, which would smooth peaks and dips, are left out.", "A reflectance is a flat surface's at normal incidence, and the colour is that of its mirror reflection in daylight. They and ε are means over polarisations. The film is free-standing and has that mean ε, and the sunlight is AM1.5G. The sphere is far smaller than the wavelength, and a value for a range is a mean over photon energy. The dip is the lowest clear local minimum from 390 to 750 nm, and its place is only rough.", "r²SCAN puts the filled d bands of Ag too high, so any transitions from them begin too low, in a true metal by some tenths of an eV.", "The lowest plasmon is taken as the first energy at which ε₁ rises through zero with an ε₂ under 2, or under 5 if that zero is sharp. The strongest peak of energy loss can lie far higher. Over 8 eV ε₁ often grazes zero, so the plasmon can be many eV wide, and another zero could have counted. Its energy hasn't been tested against measurement."], "values": {"unscreened_plasma_energy_of_free_electrons_eV": 3.26, "least_unscreened_plasma_energy_over_polarisations_eV": 2.43, "polarisation_of_plasmon_and_onset": "across c", "lowest_plasmon_eV": 13.74, "interband_onset_eV": null, "reflectance_percent": {"450 nm": 53, "550 nm": 63, "633 nm": 69, "650 nm": 69}, "permittivity_at_633_nm": {"ε1": -14, "ε2": 28}, "dip_in_reflectance": {"wavelength_nm": 450, "reflectance_percent": 53}, "interband_ε2": {"0.5 eV": 58, "0.75 eV": 40, "1 eV": 37, "1.25 eV": 53, "1.5 eV": 50, "2 eV": 25, "3 eV": 16, "5 eV": 7.1}, "plasmonic_quality_−ε1/ε2_at_633_nm": 0.49, "colour_CIELAB": {"L*": 84, "a*": 1, "b*": 8, "C*": 9}, "sunlight_absorbed_by_an_opaque_piece_percent": 36, "daylight_through_a_10_nm_film_percent": 21, "width_of_hyperbolic_range_eV": 0.0, "absorption_of_a_small_sphere_in_water_um2_per_um3": {"400 to 700 nm": 15, "700 to 1350 nm": 2.9}, "mean_interband_ε2_from_800_to_2500_nm": 46}, "structure": {"cell": {"a": 3.105, "c": 8.33}, "sites": [["Zr", "2g", 0, 0, 0.2456], ["Ti", "1c", 0.5, 0.5, 0], ["Ag", "1d", 0.5, 0.5, 0.5]], "relaxed_in": "r²SCAN", "starting_structure": "a calculated one from the Alexandria database"}, "ground_state": {"method": "r²SCAN", "program": "dft", "energy_above_hull_meV_per_atom": 24, "magnetic_order": "none"}, "notes_on_the_results": {"notes": ["The free electrons' plasma energy is 3.26 eV (3.6 across c and 2.4 along c). The plasmon is given for light polarised across c, where the crystal conducts best. That polarisation's ε₁ first rises through zero at 0.77 eV, but with an ε₂ of 41 that is too damped to count as a plasmon. The lowest zero that is sharp, or has little loss, is the plasmon at 13.74 eV.", "Up to 8 eV, the mean ε₂ of the transitions between bands has a local peak of 56 at 1.4 eV. For light polarised across c, the ε₂ of the transitions between bands is already over 1 at 0.3 eV, the lowest energy that is looked at, so no onset is given. A clear window, in which it stays under 1 just above the plasmon, is looked for only where the plasmon lies under 5 eV.", "The absorption of a small sphere of it in water has no strong, clear peak between 0.5 and 5 eV, but rises to 76 μm² per μm³ by 5 eV. The sphere's plasmon needs ε₁ near −3.5 and a small ε₂.", "From 4.39 eV to 4.73 eV, ε₁ is negative for one polarisation and positive for another, and that is the widest of several such stretches. But to count as hyperbolic it has to be larger in size than ε₂ in both, and no such range is 0.05 eV wide. Within that stretch it comes nearest at 4.60 eV, where ε is −4.7 + 7.6i across c and 0.85 + 7.9i along c."]}, "run_times": {"this_property": ["r²SCAN single point with independent-particle optics (4 atoms, 726 k-points, 363-point k-mesh for the optics, 68 bands, k·p interpolation between the k-points): 45 s on 4 vCPUs (AMD EPYC)."]}}